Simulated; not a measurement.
{"formula": "NbMnNiIr", "space_group": "Pmmm", "property": "orbital make-up of the electronic states", "method": {"name": "r²SCAN, with Löwdin's projections of the states", "program": "our DFT code", "known_error": "In our tests on 61 crystals, our DFT code and VASP agreed within 0.05 eV on a centre and 1 point on a share nine times in ten, but another choice of orbitals often changes a share by 10 to 60% of itself, and typically moves a centre by 0.1 eV, or by 0.3 for an early metal's d and 0.7 for a metal's p."}, "notes": ["Our DFT code projects the states on free atoms' orbitals, made orthogonal by Löwdin's method, and our own script averages over energy, so counts and shares are approximate.", "A shell's centre is the mean energy of the middle 80% of its filled states, over all its element's atoms, and its marks are the means around their 10% and 90% points. Its count includes its share of the bonds, so a formally empty shell has one too.", "Energies are from the Fermi level, and states are counted down to −12 eV, or −17 for Nb 4d. A shell may have gaps between its marks, so its centre is a mean and needn't be a level. Weight in a distant band can pull a mark far out, and the centre too.", "Densities of states are of both spins, and are converged to about 5%, except beside narrow peaks and in dips. Those at the Fermi level are averaged over about 0.1 eV, so beside a steep edge they take in its tail.", "The rest of the states lies in shells that aren't named, such as most elements' outer s, or in no orbital, as between the atoms. Most metals' empty p shells aren't projected on, so their neighbours' counts and shares take in part of that weight.", "These states are calculated without spin–orbit coupling, which would split Ir 5d.", "The remaining notes are on the crystal's structure and ground state.", "r²SCAN can give a metal moments that are too large, or that the real one lacks, and can choose the wrong order."], "values": {"filled_shells": {"Nb 4d": {"electrons_per_atom": 4.3, "centre_eV": -3.28, "lower_mark_eV": -5.6, "upper_mark_eV": -0.7}, "Mn 3d": {"electrons_per_atom": 5.7, "centre_eV": -2.68, "lower_mark_eV": -4.7, "upper_mark_eV": -0.7}, "Ni 3d": {"electrons_per_atom": 8.8, "centre_eV": -2.11, "lower_mark_eV": -3.9, "upper_mark_eV": -0.9}, "Ir 5d": {"electrons_per_atom": 8.0, "centre_eV": -3.56, "lower_mark_eV": -5.3, "upper_mark_eV": -1.3}}, "states_at_the_fermi_level_per_eV_per_atom": 0.6, "mean_states_per_eV_per_atom_in_ranges_from_the_fermi_level": {"−1.5 to 0 eV": 0.97, "−0.3 to 0 eV": 0.56, "0 to 0.3 eV": 0.54, "0 to 1.5 eV": 0.77}, "shares_at_the_fermi_level_percent": {"Mn 3d": 34, "Nb 4d": 26, "Ni 3d": 15, "Ir 5d": 12, "the rest": 13}, "states_at_the_fermi_level_per_eV_per_atom_of_its_element": {"Nb 4d": 0.62, "Mn 3d": 0.8, "Ni 3d": 0.37, "Ir 5d": 0.29}}, "structure": {"cell": {"a": 3.807, "b": 3.883, "c": 3.74}, "sites": [["Nb", "1a", 0, 0, 0], ["Mn", "1f", 0.5, 0.5, 0], ["Ni", "1g", 0, 0.5, 0.5], ["Ir", "1d", 0.5, 0, 0.5]], "relaxed_in": "r²SCAN", "starting_structure": "a calculated one from the Alexandria database"}, "ground_state": {"method": "r²SCAN", "program": "our DFT code", "energy_above_hull_meV_per_atom": 75, "magnetic_order": "ferromagnetic"}, "notes_on_the_results": {"notes": ["Within 1.5 eV of the Fermi level the density of states, per eV and atom and averaged over about 0.1 eV, is highest (1.59) at the lower end of that range. Within 1.5 eV of the Fermi level it is lowest (0.41) at +0.40 eV."]}, "run_times": {"this_property": ["Our DFT code, r²SCAN single point with density of states (4 atoms, 810 k-points, 5,202-point k-mesh for the density of states, spin-polarised): 29 s on 16 vCPUs (AMD EPYC)."]}}